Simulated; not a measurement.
{"formula": "HoAu2", "space_group": "I4/mmm", "property": "orbital make-up of the electronic states", "method": {"name": "r²SCAN, with Löwdin's projections of the states", "program": "our DFT code", "known_error": "In our tests on 61 crystals, our DFT code and VASP agreed within 0.05 eV on a centre and 1 point on a share nine times in ten, but another choice of orbitals often changes a share by 10 to 60% of itself, and typically moves a centre by 0.1 eV, or by 0.3 for an early metal's d and 0.7 for a metal's p."}, "notes": ["Our DFT code projects the states on free atoms' orbitals, made orthogonal by Löwdin's method, and our own script averages over energy, so counts and shares are approximate.", "A shell's centre is the mean energy of the middle 80% of its filled states, over all its element's atoms, and its marks are the means around their 10% and 90% points. Its count includes its share of the bonds, so a formally empty shell has one too.", "Energies are from the Fermi level, and states are counted down to −12 eV, or −17 for Ho 5d. A shell may have gaps between its marks, so its centre is a mean and needn't be a level. Weight in a distant band can pull a mark far out, and the centre too.", "Densities of states are of both spins, and are converged to about 5%, except beside narrow peaks and in dips. Those at the Fermi level are averaged over about 0.1 eV, so beside a steep edge they take in its tail.", "The d shell of Ho is wide enough to take in part of the neighbours' states, so its weight in the filled states and at the Fermi level can be too high.", "These states are calculated without spin–orbit coupling, which would split Au 5d.", "The remaining notes are on the crystal's structure and ground state.", "Ho is calculated as trivalent, with its 4f electrons held in the core, so their moment and levels are left out. Its PAW file is pslibrary's, regenerated with an added f projector that was set by agreement with VASP.", "The ground state's values with spin–orbit coupling are our DFT code's without it, plus the changes that VASP finds in r²SCAN, since our DFT code can't add it with our PAW files that hold 4f electrons in the core."], "caution": "Some of these results are doubtful; see the notes after them.", "values": {"filled_shells": {"Ho 5d": {"electrons_per_atom": 2.3, "centre_eV": -3.15, "lower_mark_eV": -6.3, "upper_mark_eV": -0.5}, "Au 5d": {"electrons_per_atom": 9.6, "centre_eV": -4.92, "lower_mark_eV": -6.1, "upper_mark_eV": -3.6}}, "states_at_the_fermi_level_per_eV_per_atom": 0.33, "mean_states_per_eV_per_atom_in_ranges_from_the_fermi_level": {"−1.5 to 0 eV": 0.31, "−0.3 to 0 eV": 0.33, "0 to 0.3 eV": 0.33, "0 to 1.5 eV": 0.31}, "shares_at_the_fermi_level_percent": {"Ho 5d": 52, "Au 5d": 6, "the rest": 41}, "states_at_the_fermi_level_per_eV_per_atom_of_its_element": {"Ho 5d": 0.51, "Au 5d": 0.032}}, "structure": {"cell": {"a": 3.701, "c": 8.955}, "sites": [["Ho", "2a", 0, 0, 0], ["Au", "4e", 0, 0, 0.3352]], "relaxed_in": "r²SCAN", "starting_structure": "a measured one from the Crystallography Open Database"}, "ground_state": {"method": "r²SCAN", "program": "our DFT code", "energy_above_hull_meV_per_atom": 0, "magnetic_order_without_4f_moments": "none"}, "notes_on_the_results": {"notes": ["Within 1.5 eV of the Fermi level the density of states, per eV and atom and averaged over about 0.1 eV, is highest (0.65) at the upper end of that range. Within 1.5 eV of the Fermi level it is lowest (0.22) at +0.70 eV.", "The rest of the states lies in shells that aren't named, such as most elements' outer s, or in no orbital, as between the atoms. At the Fermi level it is so large that the named shells are a poor description. Most metals' empty p shells aren't projected on, so their neighbours' counts and shares take in part of that weight."]}, "run_times": {"this_property": ["Our DFT code, r²SCAN single point with density of states (3 atoms, 10×10×10 k-mesh, 19×19×19 k-mesh for the density of states): 15 s on 4 vCPUs (AMD EPYC)."]}}